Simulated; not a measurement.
{"formula": "ThI3Cl", "space_group": "C2/m", "property": "spin–orbit splittings at the band edges", "method": {"name": "r²SCAN with spin–orbit coupling", "program": "dft", "known_error": "In our tests on 11 semiconductors with no atom heavier than tellurium, r²SCAN's split-off energies were typically 5% under the measured ones (in Carrier and Wei, arXiv:cond-mat/0403409), while its gaps are usually too narrow, and its spin splittings have had only one test against measurement (Sakano et al., arXiv:1205.3005)."}, "notes": ["The bands, and so the gap, were made self-consistent with spin–orbit coupling, with no atom moved.", "The crystal has an inversion, which with time reversal keeps every level twofold, so no band's spins are split.", "Coordinates of k are in the reciprocal axes of the conventional cell.", "The remaining notes are on the crystal's structure and ground state.", "The gap of a halide in r²SCAN+rVV10 is typically 25 to 35% too narrow, by our tests.", "With spin–orbit coupling a gap in r²SCAN+rVV10 is usually too narrow, so it needn't be nearer the real one than the gap without."], "structure": {"cell": {"a": 11.418, "b": 9.696, "c": 7.701, "beta": 99.55}, "sites": [["Th", "4i", 0.1874, 0, 0.4428], ["I", "4i", 0.3069, 0, 0.1312], ["I", "8j", 0.1216, 0.3088, 0.3247], ["Cl", "4i", 0.0565, 0, 0.7176]], "relaxed_in": "r²SCAN+rVV10", "starting_structure": "a calculated one, made by putting other elements into a structure from the Materials Project or the Crystallography Open Database and relaxing it with the learned potential PET-OMat"}, "values": {"r²SCAN_gap_without_the_coupling_eV": 2.69, "r²SCAN_gap_with_the_coupling_eV": 2.57, "valence_top_at": "near k = (0.19, 0, 0.15)", "conduction_bottom_at": "near k = (1, 0.08, −0.5)", "valence_spin_splitting_meV": 0, "valence_spin_splitting_coefficient_α_eV_Å": 0, "conduction_spin_splitting_meV": 0, "conduction_spin_splitting_coefficient_α_eV_Å": 0}, "ground_state": {"method": "r²SCAN+rVV10", "program": "dft", "energy_above_hull_meV_per_atom": 59, "magnetic_order": "none"}, "notes_on_the_results": {"notes": ["Without the coupling, neither edge is a threefold level that lies clear of the other bands, so no split-off energy is given.", "The remaining notes are on the crystal's structure and ground state.", "The crystal lies 59 meV per atom above another structure of this formula, one from our own calculations in space group P2_1/c."]}, "run_times": {"this_property": ["r²SCAN single point, 2 runs (10 atoms): 16 s (24 k-points) and 17 s (108 k-points) on 4 vCPUs.", "r²SCAN single point with band energies, 2 runs (10 atoms, 24 k-points): 9 s (bands at 81 k-points) and 16 s (bands at 85 k-points) on 16 vCPUs (AMD EPYC).", "r²SCAN single point with band energies, 3 runs (10 atoms, 24 k-points): from 20 s (bands at 34 k-points) to 52 s (bands at 42 k-points) on 4 vCPUs, summing to 92 s.", "r²SCAN+SOC single point with band energies (10 atoms, 24 k-points, with a search for the band edges over many further k-points): 14 s on 16 vCPUs (AMD EPYC).", "Together these used 19 vCPU-minutes."]}}